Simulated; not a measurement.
{"formula": "Cs3Mn2I8", "space_group": "R-3m", "property": "relaxed structure and formation energy", "method": {"name": "r²SCAN+U+rVV10 (U = 1.7 eV on Mn)", "program": "dft", "known_error": "On oxides and halides with a U in our tests, it missed measured formation enthalpies by 0.03 eV per atom and volumes by 2% on average. Its competing phases and elements may have used any of our builds. Put on one zero, their energies agreed within 0.13 meV per atom in nine of ten, but about one magnetic run in fifty ended in another state."}, "notes": ["A learned potential took the relaxation's first steps, and DFT finished it. No distortion of lower symmetry was looked for, except any that an order of spins or orbitals brings, so the crystal may be unstable against one.", "The values with spin–orbit coupling rest on a further run, with no atom moved and the spins started along c. All the others leave it out.", "The hull is built from a list of measured and predicted phases of these elements, in the same method. Most of those were relaxed by a learned potential and then loosely by DFT, which in a few left the potential's cell as it was.", "The energies of the metals with a U, and of O₂, F₂ and Cl₂, each have a shift that is fitted to measured formation enthalpies.", "The states at the Fermi level are averaged over about 0.1 eV.", "A label such as Cs1 counts that element's sites, in the structure's order.", "The formation energy is relative to bcc Cs, Mn's fitted energy and solid I₂.", "Our list of phases has no other structure of this formula, so none was compared.", "r²SCAN+U+rVV10 can choose the wrong magnetic order, or give one to a crystal that really has none."], "caution": "Some of these results are doubtful; see the notes after them.", "structure": {"cell": {"a": 8.031, "c": 32.148}, "sites": [["Cs", "3a", 0, 0, 0], ["Cs", "6c", 0, 0, 0.2061], ["Mn", "6c", 0, 0, 0.4031], ["I", "6c", 0, 0, 0.3206], ["I", "18h", 0.1592, 0.8408, 0.1046]], "relaxed_in": "r²SCAN+U+rVV10 (U = 1.7 eV on Mn)", "before_relaxation": {"source": "a calculated one from the Alexandria database", "space_group": "R-3m", "cell": {"a": 8.257, "c": 32.942}, "sites": [["Cs", "3a", 0, 0, 0], ["Cs", "6c", 0, 0, 0.2095], ["Mn", "6c", 0, 0, 0.4063], ["I", "6c", 0, 0, 0.3266], ["I", "18h", 0.162, 0.838, 0.1031]]}}, "values": {"formation_energy_eV_per_atom": -1.176, "energy_above_hull_meV_per_atom": 76, "band_gap_eV": 0.0, "states_at_fermi_level_per_eV_per_atom": 0.54, "unenhanced_sommerfeld_coefficient_mJ_per_K2_per_mol_of_atoms": 1.26, "density_g_per_cm3": 4.23, "volume_Å3_per_atom": 46.04, "magnetic_order": "ferromagnetic", "kind_of_order_is_decided_in_this_method": false, "net_moment_μB_per_formula_unit": 9.0, "formation_energy_with_spin_orbit_eV_per_atom": -1.169, "band_gap_with_spin_orbit_eV": 0.0, "states_at_fermi_level_with_spin_orbit_per_eV_per_atom": 0.41, "dimensions_of_bonding": 3, "is_polar": false, "nearest_neighbours_Å": {"Mn–I": 2.65, "Cs–I": 3.68}, "neighbours": {"Cs1": "12 I (6 at 4.03 and 6 at 4.65 Å) [distorted CsI₁₂ icosahedron]", "Cs2": "10 I (1 at 3.68, 3 at 3.94 and 6 at 4.08 Å)", "Mn": "4 I (1 at 2.65 and 3 at 2.67 Å) [MnI₄ tetrahedron, angles 104 to 115°]", "I1": "1 Mn at 2.65 Å and 4 Cs (1 at 3.68 and 3 at 4.65 Å)", "I2": "1 Mn at 2.67 Å and 4 Cs (1 at 3.94, 1 at 4.03 and 2 at 4.08 Å)"}, "lowest_mixture_of_other_formulas": [{"formula": "CsMnI3", "space_group": "P6_3/mmc", "share_of_atoms": 0.769, "formation_energy_eV_per_atom": -1.257, "structure_is_from": "the Materials Project"}, {"formula": "CsI3", "space_group": "Pnma", "share_of_atoms": 0.154, "formation_energy_eV_per_atom": -0.954, "structure_is_from": "the Materials Project"}, {"formula": "CsI", "space_group": "Pm-3m", "share_of_atoms": 0.077, "formation_energy_eV_per_atom": -1.802, "structure_is_from": "the Materials Project"}], "energy_above_that_mixture_meV_per_atom": 76}, "notes_on_the_results": {"notes": ["The magnetic order is undecided, since the lowest states are too close to rank with confidence.", "The Mn ions lie on a symmetry axis and, by a rough count from the net moment, may have their d level partly filled. Uniform strains that split it led to no clearly lower state, but no run started from a Jahn–Teller distortion that alternates from ion to ion. So r²SCAN+U+rVV10 could have missed a gap that needs such a distortion, or an order of the orbitals or charges.", "Occupations of the d shells' natural orbitals, out of 1 for each spin, with U = 1.7 eV on Mn: Mn, majority 1.00 × 3, 0.97 × 2 and minority 0.10 × 2, 0.08, 0.04 × 2.", "The electrons with a U may settle in several states, and this is the lowest that a search found in this cell.", "The crystal comes out as a metal with its U, which suits insulators: a U favours moments, and an order of charges or orbitals that would open a gap can be missed."]}, "run_times": {"relaxation_and_ground_state": ["The learned potential PET-OMat, first guess at the structure, which DFT may not use (13 atoms): 12 s on 4 vCPUs (AMD EPYC).", "r²SCAN+U+rVV10 single point, 5 runs (13 atoms, spin-polarised): from 17 s (16 k-points, light settings) to 30 s (25 k-points) on 4 vCPUs (Intel Xeon), summing to 1.9 min.", "r²SCAN+U+rVV10 single point, 13 runs (spin-polarised, light settings): from 6 s (13 atoms, 4×4×4 k-mesh) to 63 s (26 atoms, 24 k-points) on 16 vCPUs, summing to 4.6 min.", "r²SCAN+U+rVV10 search for the lowest filling of the orbitals, 2 runs (13 atoms, 4 k-points, spin-polarised, light settings): 41 s to 1.8 min each on 4 vCPUs (Intel Xeon).", "r²SCAN+U+rVV10 relaxation, 3 runs (13 atoms, spin-polarised): from 29 s (108 k-points, 6 steps) to 54 s (196 k-points, 2 steps) on 16 vCPUs (Intel Xeon), summing to 1.9 min.", "r²SCAN+U+rVV10 single point with band energies, 2 runs (13 atoms, 196 k-points, spin-polarised): 42 s (bands at 27 k-points) and 60 s (bands at 50 k-points) on 16 vCPUs.", "r²SCAN+U+rVV10 single point with density of states (13 atoms, 32 k-points, 256-point k-mesh for the density of states, spin-polarised): 28 s on 16 vCPUs (AMD EPYC).", "r²SCAN+U+rVV10+SOC single point with density of states (13 atoms, 32 k-points, 256-point k-mesh for the density of states): 54 s on 16 vCPUs (Intel Xeon).", "Together these used 2.9 vCPU-hours."]}}